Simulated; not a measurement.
{"material": "Lu5Ir2", "space_group": "C2/c (15)", "method": "Plane-wave PAW DFT in our DFT code, on a perfect, fully ordered crystal, which may really be disordered, or stable only at another pressure or temperature. The main method, r²SCAN, relaxed it at 0 K within its space group, and searched its primitive cell for a lower electronic or magnetic state. Its Fermi surface is in r²SCAN, PBEsol, LAK (the meta-GGA of Lebeda, Aschebrock and Kümmel), HSE06 and r²SCAN with spin–orbit coupling, all from that structure and any moments, with no further search. Spin–orbit coupling is left out unless it's named. The interpolated bands were cut into sheets at a row of energies, for a thermal mean at 295 K, and Chambers's formula was summed over the electrons' semiclassical orbits on them, without magnetic breakdown. Except in any section on phonons, the scattering isn't calculated. Every state is assumed to have either the same mean free path λ or the same relaxation time, whose size then cancels from the weak-field Hall coefficient. In r²SCAN, PBEsol, LAK, HSE06 and r²SCAN with spin–orbit coupling the sheets are the program's coarser ones, since the run with the usual ones failed. The Hall tensors for assumed scattering in r²SCAN, PBEsol, LAK, HSE06 and r²SCAN with spin–orbit coupling, at 295 K, and any bands' parts of them, come instead from further runs, in which our own code summed the weak-field limit of Chambers's formula over the sheets' triangles, with no orbits. Those sheets were cut at the usual accuracy.", "definitions": "The Hall tensor R is that of E = (R B) × J, and is negative for electrons. Its mean is a third of its trace. The Hall density is 1/|eR|, from that mean, and counts the carriers only for a single round pocket. ρλ is the resistivity times an equal path, and its mean is that of the mean conductivity. The Hall mobility is the size of the mean R over the mean resistivity, so in an anisotropic metal it mixes directions. It's left out where the anisotropy is extreme, or puts it above the mobility for every choice of axes. The ballistic conductance is per area of the named plane. x lies along a, y in the plane of a and b, and z at right angles to both.", "tests": "Our tests, as shares of a Hall tensor's largest component (or of 0.5e-10 m³/C, if that is more), for assumed scattering: in the main method, finer meshes and sheets moved about 4,000 metals' tensors at 0 K by a median 0.3%, about one in 100 by over 10%, and the worst by 56%. Our own sum over the triangles stands in for the orbits where the usual sheets failed, where ρλ differs over tenfold between directions, or where the tensors at 0 and 295 K lie very far apart. In PBEsol, VASP with BoltzTraP2 repeated 131 cells of up to 8 atoms within a median 2.5% for equal paths and 5% for equal times, though a tenth were over about 20% off, and the worst 73%. The finer settings moved the mean transverse magnetoresistance at 100 T nm by a median 0.3% of itself and up to 20%, where it's over 0.001%. HSE06's k-mesh is twice as coarse as the others', and neither it nor the phonons' meshes were tested.", "lab_check": "Our Hall coefficients missed their lab check, which was fixed beforehand for equal paths. In 15 nonmagnetic compounds at room temperature, two of them silicides and none an aluminide, the main method's differed from the measured ones by a median 59%, with one sign wrong, and 5 of 14 elements' signs were wrong too. For equal times the compounds' differed by 57%, with no sign wrong. With the phonons' own scattering they differed by 39%, with no sign wrong, in the 14 that gave a value. Most of the measurements are of films or were read off figures, and three doubtful ones were left out. Other studies of three of our worst misses, which we looked for only afterwards, differ from those used by up to tenfold and lie nearer to ours, so these figures may overstate our errors up to twofold.", "series": ["The Ir–Lu system: Hall coefficients"], "doubts": ["Some of these results are doubtful; see the notes after them."], "with_the_phonons'_scattering": "Its phonons weren't calculated, so its stability is unchecked too.", "Hall_coefficient_at_295_K_for_assumed_scattering_1e-10_m3_C": {"r²SCAN": {"equal_mean_free_paths": {"xx": -2.37, "xz": 0.263, "yy": -5.15, "zx": 1.54, "zz": -9.09, "mean": -5.54}, "equal_relaxation_times": {"xx": -4.08, "xz": 1.24, "yy": -2.47, "zx": 3.59, "zz": -12.1, "mean": -6.2}}, "PBEsol": {"equal_mean_free_paths": {"xx": -2.92, "xz": 0.736, "yy": -5.27, "zx": 1.28, "zz": -5.4, "mean": -4.53}, "equal_relaxation_times": {"xx": -4.96, "xz": 0.816, "yy": -4.07, "zx": 1.57, "zz": -7.53, "mean": -5.52}}, "LAK": {"equal_mean_free_paths": {"xx": -2.29, "xz": -0.596, "yy": -2.69, "zx": 1.52, "zz": -14.7, "mean": -6.55}, "equal_relaxation_times": {"xx": -3.1, "xz": 0.484, "yy": 1.35, "zx": 4.28, "zz": -17.8, "mean": -6.51}}, "HSE06": {"equal_mean_free_paths": {"xx": -2.57, "xz": -0.239, "yy": -3.8, "zx": 2.17, "zz": -15.1, "mean": -7.16}, "equal_relaxation_times": {"xx": -2.62, "xz": 0.628, "yy": -0.958, "zx": 4.47, "zz": -18.0, "mean": -7.2}}, "r²SCAN with spin–orbit coupling": {"equal_mean_free_paths": {"xx": -3.19, "xz": -2.15, "yy": 4.7, "zx": -2.23, "zz": -10.9, "mean": -3.14}, "equal_relaxation_times": {"xx": -10.4, "xz": -1.37, "yy": -1.9, "zx": -1.62, "zz": -15.6, "mean": -9.31}}}, "its_mean_for_equal_paths": {"sign": "All 5 methods with a value have it negative, though they share that assumption.", "range_across_methods_1e-10_m3_C": 4.02, "as_percent_of_their_mean_size": 75.0}, "from_that_mean": {"r²SCAN": {"sign": "as of electrons", "Hall_density_1e22_per_cm3": 1.13, "Hall_density_per_atom": 0.272, "Hall_mobility_for_each_nm_of_path_cm2_V_s": 1.75}, "PBEsol": {"sign": "as of electrons", "Hall_density_1e22_per_cm3": 1.38, "Hall_density_per_atom": 0.333, "Hall_mobility_for_each_nm_of_path_cm2_V_s": 1.57}, "LAK": {"sign": "as of electrons", "Hall_density_1e22_per_cm3": 0.953, "Hall_density_per_atom": 0.23, "Hall_mobility_for_each_nm_of_path_cm2_V_s": 2.01}, "HSE06": {"sign": "as of electrons", "Hall_density_1e22_per_cm3": 0.872, "Hall_density_per_atom": 0.21, "Hall_mobility_for_each_nm_of_path_cm2_V_s": 2.08}, "r²SCAN with spin–orbit coupling": {"sign": "as of electrons", "Hall_density_1e22_per_cm3": 1.99, "Hall_density_per_atom": 0.48, "Hall_mobility_for_each_nm_of_path_cm2_V_s": 0.725}}, "by_band_in_r²SCAN_for_equal_paths": {"about": "The bands near the Fermi level, upwards in energy, but for those with next to no part. Two that a screw axis sticks together on a face of the zone count as one.", "bands": [{"percent_of_the_conductivity": 0.2, "part_of_the_mean_Hall_coefficient_1e-10_m3_C": 0.18}, {"percent_of_the_conductivity": 46.3, "part_of_the_mean_Hall_coefficient_1e-10_m3_C": 6.46}, {"percent_of_the_conductivity": 43.8, "part_of_the_mean_Hall_coefficient_1e-10_m3_C": -6.62}, {"percent_of_the_conductivity": 9.5, "part_of_the_mean_Hall_coefficient_1e-10_m3_C": -5.39}, {"percent_of_the_conductivity": 0.2, "part_of_the_mean_Hall_coefficient_1e-10_m3_C": -0.166}]}, "magnetoresistance": {"about": "The rise of the resistivity in a field, in % and to no finer than 0.001, for equal paths. It depends only on the field times the path. A mean is over fields and currents along x, y and z. These values have no lab check.", "transverse_mean": {"r²SCAN": {"100 T nm": 4.0, "1000 T nm": 79.0}, "PBEsol": {"100 T nm": 4.4, "1000 T nm": 84.0}, "LAK": {"100 T nm": 3.5, "1000 T nm": 73.0}, "HSE06": {"100 T nm": 3.5, "1000 T nm": 72.0}, "r²SCAN with spin–orbit coupling": {"100 T nm": 2.9, "1000 T nm": 71.0}}, "longitudinal_mean": {"r²SCAN": {"100 T nm": 2.1, "1000 T nm": 38.0}, "PBEsol": {"100 T nm": 2.2, "1000 T nm": 37.0}, "LAK": {"100 T nm": 1.9, "1000 T nm": 37.0}, "HSE06": {"100 T nm": 2.0, "1000 T nm": 36.0}, "r²SCAN with spin–orbit coupling": {"100 T nm": 1.4, "1000 T nm": 29.0}}, "in_r²SCAN_at_100_T_nm": {"field along x": {"current along x": 2.9, "current along y": 3.3, "current along z": 3.8}, "field along y": {"current along x": 3.7, "current along y": 1.4, "current along z": 3.5}, "field along z": {"current along x": 5.5, "current along y": 4.3, "current along z": 2.1}}}, "Fermi_surface": {"r²SCAN": {"rho_lambda_1e-16_ohm_m2": {"xx": 44.0, "xz": -4.81, "yy": 27.4, "zx": -4.81, "zz": 28.8, "mean": 31.6}, "mean_speed_1e5_m_s": 2.28, "ballistic_conductance_1e15_S_m2": {"(001)": 0.254, "(100)": 0.199, "(010)": 0.255, "(110)": 0.249, "(101)": 0.259, "(011)": 0.26, "(111)": 0.261}}, "PBEsol": {"rho_lambda_1e-16_ohm_m2": {"xx": 36.2, "xz": -3.16, "yy": 26.2, "zx": -3.16, "zz": 26.9, "mean": 28.9}, "mean_speed_1e5_m_s": 2.17, "ballistic_conductance_1e15_S_m2": {"(001)": 0.271, "(100)": 0.226, "(010)": 0.271, "(110)": 0.267, "(101)": 0.277, "(011)": 0.277, "(111)": 0.28}}, "LAK": {"rho_lambda_1e-16_ohm_m2": {"xx": 49.3, "xz": -6.2, "yy": 26.0, "zx": -6.2, "zz": 31.5, "mean": 32.7}, "mean_speed_1e5_m_s": 2.43, "ballistic_conductance_1e15_S_m2": {"(001)": 0.237, "(100)": 0.187, "(010)": 0.259, "(110)": 0.251, "(101)": 0.242, "(011)": 0.257, "(111)": 0.257}}, "HSE06": {"rho_lambda_1e-16_ohm_m2": {"xx": 51.9, "xz": -6.38, "yy": 28.7, "zx": -6.38, "zz": 31.4, "mean": 34.4}, "mean_speed_1e5_m_s": 2.75, "ballistic_conductance_1e15_S_m2": {"(001)": 0.233, "(100)": 0.178, "(010)": 0.239, "(110)": 0.232, "(101)": 0.238, "(011)": 0.243, "(111)": 0.243}}, "r²SCAN with spin–orbit coupling": {"rho_lambda_1e-16_ohm_m2": {"xx": 58.5, "xz": -3.07, "yy": 33.2, "zx": -3.07, "zz": 45.6, "mean": 43.3}, "mean_speed_1e5_m_s": 1.79, "ballistic_conductance_1e15_S_m2": {"(001)": 0.166, "(100)": 0.143, "(010)": 0.2, "(110)": 0.195, "(101)": 0.169, "(011)": 0.191, "(111)": 0.189}}}, "at_0_K": {"Hall_coefficient_1e-10_m3_C": {"r²SCAN": {"equal_mean_free_paths": {"xx": -1.81, "xz": -0.149, "yy": -8.15, "zx": 2.33, "zz": -19.2, "mean": -9.71}, "equal_relaxation_times": {"xx": -4.25, "xz": 1.07, "yy": -0.083, "zx": 5.16, "zz": -23.0, "mean": -9.12}}, "r²SCAN with spin–orbit coupling": {"equal_mean_free_paths": {"xx": -1.77, "xz": -2.64, "yy": 0.721, "zx": -2.81, "zz": -16.4, "mean": -5.81}, "equal_relaxation_times": {"xx": -11.9, "xz": -1.13, "yy": 4.66, "zx": -1.48, "zz": -15.5, "mean": -7.57}}}, "largest_change_of_a_component_with_finer_meshes_and_sheets_in_r²SCAN": {"equal_mean_free_paths": {"1e-10_m3_C": 0.047, "percent_of_the_largest_component": 0.2}, "equal_relaxation_times": {"1e-10_m3_C": 0.046, "percent_of_the_largest_component": 0.2}}}, "copper_calculated_likewise": {"Hall_coefficient_at_295_K_1e-10_m3_C": {"with_the_phonons'_scattering": {"r²SCAN": -0.399, "PBEsol": -0.389, "RPBE": -0.477}, "equal_mean_free_paths": {"r²SCAN": -0.357, "PBEsol": -0.358, "LAK": -0.35, "HSE06": -0.375}, "equal_relaxation_times": {"r²SCAN": -0.452, "PBEsol": -0.453, "LAK": -0.444, "HSE06": -0.472}}, "transverse_magnetoresistance_at_100_T_nm_percent": {"r²SCAN": 0.027, "PBEsol": 0.027, "LAK": 0.027, "HSE06": 0.028}}, "structure_in_r²SCAN": {"conventional_cell": {"lengths_A": [15.1333, 6.3669, 7.0659], "angles_deg": [90.0, 96.99, 90.0]}, "primitive_vectors_A": [[7.5666, -3.1835, 0.0], [7.5666, 3.1835, 0.0], [-0.8601, 0.0, 7.0133]], "fractional_sites": [["Lu", 0.9291, 0.0709, 0.25], ["Lu", 0.0709, 0.9291, 0.75], ["Lu", 0.7136, 0.4682, 0.9202], ["Lu", 0.5318, 0.2864, 0.5798], ["Lu", 0.2864, 0.5318, 0.0798], ["Lu", 0.4682, 0.7136, 0.4202], ["Lu", 0.1564, 0.2859, 0.3184], ["Lu", 0.7141, 0.8436, 0.1816], ["Lu", 0.8436, 0.7141, 0.6816], ["Lu", 0.2859, 0.1564, 0.8184], ["Ir", 0.8894, 0.3281, 0.5718], ["Ir", 0.6719, 0.1106, 0.9282], ["Ir", 0.1106, 0.6719, 0.4282], ["Ir", 0.3281, 0.8894, 0.0718]]}, "notes_on_the_results": {"doubts": ["In HSE06 the program warned of a possible lower state, with a gap or unpaired spins, though true metals can get that warning too. None was searched for."]}, "run_times": ["r²SCAN relaxation of the crystal, with a search for lower electronic states, in our DFT code (14 atoms): 917 s on 32 vCPUs (AMD EPYC).", "r²SCAN Fermi sheets at 295 K, with their orbits in a magnetic field, in our DFT code, in which at least one calculation stopped for want of memory: 481 s on 16 vCPUs (AMD EPYC).", "r²SCAN Fermi sheets at 295 K, with their orbits in a magnetic field, in our DFT code (14 atoms): 241 s on 16 vCPUs (AMD EPYC).", "r²SCAN Fermi sheets at 0 K, with their orbits in a magnetic field, in our DFT code, 2 runs (14 atoms): 131 to 474 s each on 16 vCPUs (AMD EPYC).", "PBEsol Fermi sheets at 295 K, with their orbits in a magnetic field, in our DFT code, in which at least one calculation stopped for want of memory: 697 s on 16 vCPUs (Intel Xeon).", "PBEsol Fermi sheets at 295 K, with their orbits in a magnetic field, in our DFT code (14 atoms): 236 s on 16 vCPUs (Intel Xeon).", "LAK Fermi sheets at 295 K, with their orbits in a magnetic field, in our DFT code, in which at least one calculation stopped for want of memory: 1,270 s on 16 vCPUs (Intel Xeon).", "LAK Fermi sheets at 295 K, with their orbits in a magnetic field, in our DFT code (14 atoms): 239 s on 16 vCPUs (Intel Xeon).", "HSE06 Fermi sheets at 295 K, with their orbits in a magnetic field, in our DFT code, in which at least one calculation stopped for want of memory: 619 s on 16 vCPUs (AMD EPYC).", "HSE06 Fermi sheets at 295 K, with their orbits in a magnetic field, in our DFT code (14 atoms): 304 s on 16 vCPUs (Intel Xeon).", "r²SCAN with spin–orbit coupling Fermi sheets at 295 K, with their orbits in a magnetic field, in our DFT code, in which at least one calculation stopped for want of memory, 2 runs: 329 to 579 s each on 16 vCPUs (Intel Xeon).", "r²SCAN with spin–orbit coupling Fermi sheets at 295 K, with their orbits in a magnetic field, in our DFT code (14 atoms): 454 s on 32 vCPUs (Intel Xeon).", "r²SCAN with spin–orbit coupling Fermi sheets at 0 K, with their orbits in a magnetic field, in our DFT code, in which at least one calculation stopped for want of memory: 608 s on 16 vCPUs (Intel Xeon).", "r²SCAN with spin–orbit coupling Fermi sheets at 0 K, with their orbits in a magnetic field, in our DFT code (14 atoms): 288 s on 32 vCPUs (AMD EPYC).", "r²SCAN Fermi sheets at 295 K, for the sum over their triangles, in our DFT code (14 atoms): 1,240 s on 16 vCPUs (AMD EPYC).", "PBEsol Fermi sheets at 295 K, for the sum over their triangles, in our DFT code (14 atoms): 1,441 s on 16 vCPUs (AMD EPYC).", "LAK Fermi sheets at 295 K, for the sum over their triangles, in our DFT code (14 atoms): 2,198 s on 16 vCPUs (Intel Xeon).", "HSE06 Fermi sheets at 295 K, for the sum over their triangles, in our DFT code (14 atoms): 3,828 s on 16 vCPUs (Intel Xeon Platinum 8488C).", "r²SCAN with spin–orbit coupling Fermi sheets at 295 K, for the sum over their triangles, in our DFT code, in which at least one calculation stopped for want of memory: 452 s on 16 vCPUs (Intel Xeon).", "r²SCAN with spin–orbit coupling Fermi sheets at 295 K, for the sum over their triangles, in our DFT code, in which at least one calculation stopped for want of memory (14 atoms): 1,089 s on 32 vCPUs (Intel Xeon).", "r²SCAN with spin–orbit coupling Fermi sheets at 295 K, for the sum over their triangles, in our DFT code (14 atoms): 1,715 s on 32 vCPUs (AMD EPYC)."]}